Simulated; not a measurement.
{"formula": "Ca2Rh3GaSi4", "space_group": "P-4m2", "property": "orbital make-up of the electronic states", "method": {"name": "r²SCAN, with Löwdin's projections of the states", "program": "our DFT code", "known_error": "In our tests on 61 crystals, our DFT code and VASP agreed within 0.05 eV on a centre and 1 point on a share nine times in ten, but another choice of orbitals often changes a share by 10 to 60% of itself, and typically moves a centre by 0.1 eV, or by 0.3 for an early metal's d and 0.7 for a metal's p."}, "notes": ["Our DFT code projects the states on free atoms' orbitals, made orthogonal by Löwdin's method, and our own script averages over energy, so counts and shares are approximate.", "A shell's centre is the mean energy of the middle 80% of its filled states, over all its element's atoms, and its marks are the means around their 10% and 90% points. Its count includes its share of the bonds, so a formally empty shell has one too.", "Energies are from the Fermi level, and states are counted down to −12 eV, or −17 for Ga 4s, Ga 4p and Si 3p. A shell may have gaps between its marks, so its centre is a mean and needn't be a level. Weight in a distant band can pull a mark far out, and the centre too.", "Densities of states are of both spins, and are converged to about 5%, except beside narrow peaks and in dips. Those at the Fermi level are averaged over about 0.1 eV, so beside a steep edge they take in its tail.", "The rest of the states lies in shells that aren't named, such as most elements' outer s, or in no orbital, as between the atoms. Most metals' empty p shells aren't projected on, so their neighbours' counts and shares take in part of that weight.", "The empty d shell of Ca is projected on for the shares, and not for the counts.", "The d shell of Ca is wide enough to take in part of the neighbours' states, so its weight at the Fermi level can be too high."], "structure": {"cell": {"a": 4.057, "c": 10.282}, "sites": [["Ca", "2g", 0, 0.5, 0.2537], ["Rh", "1a", 0, 0, 0], ["Rh", "2g", 0, 0.5, 0.6236], ["Ga", "1b", 0.5, 0.5, 0], ["Si", "1c", 0.5, 0.5, 0.5], ["Si", "1d", 0, 0, 0.5], ["Si", "2g", 0, 0.5, 0.8587]], "relaxed_in": "r²SCAN", "starting_structure": "a calculated one from the Alexandria database"}, "values": {"filled_shells": {"Rh 4d": {"electrons_per_atom": 8.5, "centre_eV": -3.06, "lower_mark_eV": -5.3, "upper_mark_eV": -1.1}, "Ga 4s": {"electrons_per_atom": 1.0, "centre_eV": -7.72, "lower_mark_eV": -10.7, "upper_mark_eV": -2.2}, "Ga 4p": {"electrons_per_atom": 2.4, "centre_eV": -4.38, "lower_mark_eV": -8.9, "upper_mark_eV": -0.9}, "Si 3p": {"electrons_per_atom": 2.9, "centre_eV": -3.61, "lower_mark_eV": -6.9, "upper_mark_eV": -0.6}}, "states_at_the_fermi_level_per_eV_per_atom": 0.51, "mean_states_per_eV_per_atom_in_ranges_from_the_fermi_level": {"−1.5 to 0 eV": 0.52, "−0.3 to 0 eV": 0.49, "0 to 0.3 eV": 0.48, "0 to 1.5 eV": 0.35}, "shares_at_the_fermi_level_percent": {"Si 3p": 36, "Rh 4d": 35, "Ca 3d": 15, "Ga 4p": 4, "Ga 4s": 1, "the rest": 10}, "states_at_the_fermi_level_per_eV_per_atom_of_its_element": {"Ca 3d": 0.38, "Rh 4d": 0.59, "Ga 4s": 0.036, "Ga 4p": 0.18, "Si 3p": 0.46}}, "ground_state": {"method": "r²SCAN", "program": "our DFT code", "energy_above_hull_meV_per_atom": 108, "magnetic_order": "none"}, "notes_on_the_results": {"notes": ["Within 1.5 eV of the Fermi level the density of states, per eV and atom and averaged over about 0.1 eV, is highest (0.63) at the lower end of that range. Within 1.5 eV of the Fermi level it is lowest (0.26) at the upper end of that range."]}, "run_times": {"this_property": ["Our DFT code, r²SCAN single point with density of states, 2 runs (10 atoms, 324 k-points, 1,792-point k-mesh for the density of states): 21 to 24 s each on 16 vCPUs (AMD EPYC).", "Of these, the runs added for the analysis of the shells (methods run: r²SCAN) used 5.6 vCPU-minutes.", "Of these, the runs added for the analysis of the Fermi level (methods run: r²SCAN) used 6.4 vCPU-minutes.", "A calculation may also rest on runs that weren't added for it."]}}